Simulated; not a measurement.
{"formula": "AgCrSnSe2S2", "space_group": "Imm2", "property": "phonon spectrum", "method": {"name": "harmonic phonons by finite displacements in r²SCAN", "program": "The DFT code for the forces and phonopy 4.13 for the interpolation, with our own scripts for the force constants and sums", "known_error": "In our tests of r²SCAN on magnetic insulators, mostly with a U, the highest optical frequency at Γ, without any longitudinal shift, was typically 1% from the measured one and at worst 35% (17 crystals), and the entropy, which lacks the spins' part, up to 22% too low (4)."}, "notes": ["The force constants are from frozen waves at 5 distinct wavevectors, on a superlattice that is at least 15 Å across.", "The sums over the modes are given whether or not the crystal survives to each temperature, and leave out anharmonicity, thermal expansion and the spins' part.", "An instability between the calculated wavevectors could be missed, as could a weak one to a uniform strain.", "The Debye temperature is that of a Debye spectrum with the same mean frequency, and can lie far from the usual one, which rests on the sound waves.", "The dispersion's lines are in the reciprocal axes of the conventional cell, and run from Γ up to the wave that doubles the primitive cell. A point with * is interpolated, which is least sure for the lowest branches, and can make a real mode imaginary. Without the LO–TO splitting, its longitudinal modes may be too low at ζ = 0, and any interpolated point is less sure.", "Wavevectors q are in the reciprocal axes of the conventional cell.", "The values leave out spin–orbit coupling.", "The remaining notes are on the crystal's structure and ground state.", "r²SCAN can choose the wrong magnetic order, or give one to a crystal that really has none."], "caution": "Some of these results are doubtful; see the notes after them.", "structure": {"cell": {"a": 7.512, "b": 7.753, "c": 10.698}, "sites": [["Ag", "2a", 0, 0, 0], ["Ag", "2b", 0, 0.5, 0.2834], ["Cr", "4c", 0.2411, 0, 0.3981], ["Sn", "4d", 0, 0.2444, 0.6402], ["Se", "4c", 0.2554, 0, 0.1595], ["Se", "4d", 0, 0.2854, 0.8897], ["S", "4c", 0.2367, 0, 0.6271], ["S", "4d", 0, 0.2139, 0.4013]], "relaxed_in": "r²SCAN", "starting_structure": "a calculated one from the Materials Project"}, "values": {"has_imaginary_modes": false, "highest_frequency_cm-1": 337, "optical_frequencies_at_gamma_cm-1": [62, 64, 66, 67, 69, 71, 74, 78, 84, 120, 124, 144, 149, 158, 164, 167, 172, 177, 182, 187, 189, 194, 213, 220, 229, 230, 233, 239, 244, 256, 258, 260, 275, 278, 281, 304, 313, 318, 337], "frequencies_at_zone_boundary_cm-1": {"q = (0, 1/2, 1/2)": [36, 40, 51, 56, 67, 69, 76, 77, 83, 94, 99, 106, 119, 127, 136, 150, 158, 158, 159, 171, 183, 186, 190, 200, 202, 218, 219, 226, 233, 238, 238, 245, 253, 254, 256, 270, 272, 289, 296, 305, 325, 332], "q = (1/2, 0, 1/2)": [37, 39, 57, 61, 61, 63, 72, 73, 75, 85, 103, 113, 119, 123, 147, 148, 151, 152, 164, 167, 174, 190, 193, 194, 211, 215, 223, 223, 225, 236, 246, 248, 253, 258, 260, 267, 275, 294, 298, 307, 320, 332], "q = (0, 0, 1)": [46, 47, 57, 60, 66, 73, 77, 80, 82, 100, 101, 103, 122, 124, 141, 150, 152, 152, 157, 170, 187, 190, 194, 196, 211, 213, 225, 229, 231, 235, 238, 248, 251, 253, 255, 270, 278, 281, 293, 311, 315, 326], "q = (1/2, 1/2, 0)": [49, 49, 53, 53, 65, 72, 81, 85, 96, 101, 101, 103, 115, 119, 143, 144, 154, 155, 161, 166, 170, 189, 193, 198, 207, 216, 219, 224, 231, 241, 246, 247, 253, 256, 262, 271, 276, 285, 302, 305, 314, 328]}, "dispersion_cm-1": {"(ζ, 0, 0)": {"ζ = 0": [0, 0, 0, 62, 64, 66, 67, 69, 71, 74, 78, 84, 120, 124, 144, 149, 158, 164, 167, 172, 177, 182, 187, 189, 194, 213, 220, 229, 230, 233, 239, 244, 256, 258, 260, 275, 279, 281, 304, 313, 318, 337], "ζ = 1/2*": [32, 47, 57, 57, 61, 70, 70, 74, 78, 82, 91, 113, 120, 121, 146, 148, 150, 157, 162, 168, 170, 190, 194, 195, 207, 215, 222, 225, 226, 235, 247, 249, 252, 259, 260, 266, 278, 289, 306, 307, 313, 330], "ζ = 1": [46, 47, 57, 60, 66, 73, 77, 80, 82, 100, 101, 103, 122, 124, 141, 150, 152, 152, 157, 170, 187, 190, 194, 196, 211, 213, 225, 229, 231, 235, 238, 248, 251, 253, 255, 270, 278, 281, 293, 311, 315, 326]}, "(0, ζ, 0)": {"ζ = 0": [0, 0, 0, 62, 64, 66, 67, 69, 71, 74, 78, 84, 120, 124, 144, 149, 158, 164, 167, 172, 177, 182, 187, 189, 194, 213, 220, 229, 230, 233, 239, 244, 256, 258, 260, 275, 279, 281, 304, 313, 318, 337], "ζ = 1/2*": [35, 47, 48, 62, 66, 73, 76, 78, 84, 89, 97, 99, 106, 128, 146, 150, 155, 158, 161, 170, 184, 185, 193, 195, 201, 218, 220, 224, 234, 238, 238, 245, 252, 254, 258, 269, 273, 286, 294, 310, 320, 332], "ζ = 1": [46, 47, 57, 60, 66, 73, 77, 80, 82, 100, 101, 103, 122, 124, 141, 150, 152, 152, 157, 170, 187, 190, 194, 196, 211, 213, 225, 229, 231, 235, 238, 248, 251, 253, 255, 270, 278, 281, 293, 311, 315, 326]}, "(0, 0, ζ)": {"ζ = 0": [0, 0, 0, 62, 64, 66, 67, 69, 71, 74, 78, 84, 120, 124, 144, 149, 158, 164, 167, 172, 177, 182, 187, 189, 194, 213, 220, 229, 230, 233, 239, 244, 256, 258, 260, 275, 279, 281, 304, 313, 318, 337], "ζ = 1/2*": [35, 36, 60, 61, 62, 69, 70, 74, 77, 81, 90, 90, 121, 123, 149, 150, 151, 162, 163, 171, 184, 185, 191, 195, 201, 219, 221, 224, 229, 234, 239, 248, 252, 255, 260, 272, 278, 283, 301, 311, 315, 334], "ζ = 1": [46, 47, 57, 60, 66, 73, 77, 80, 82, 100, 101, 103, 122, 124, 141, 150, 152, 152, 157, 170, 187, 190, 194, 196, 211, 213, 225, 229, 231, 235, 238, 248, 251, 253, 255, 270, 278, 281, 293, 311, 315, 326]}}, "density_of_states": {"bin_width_cm-1": 20, "percent_of_modes": [0, 2, 7, 10, 7, 4, 3, 9, 7, 8, 5, 9, 11, 5, 4, 5, 3]}, "mean_frequency_cm-1": 178, "mean_frequency_by_element_cm-1": {"Ag": 84, "Cr": 219, "Sn": 130, "Se": 159, "S": 246}, "debye_temperature_of_the_mean_frequency_K": 341, "widest_gap_cm-1": 8, "branch_groups": [{"branches": 14, "range_cm-1": [0, 128], "kinetic_energy_percent": {"Ag": 37, "Se": 27, "Sn": 24}}, {"branches": 28, "range_cm-1": [136, 337], "kinetic_energy_percent": {"S": 40, "Se": 29, "Cr": 18}}], "zero_point_energy_meV_per_atom": 33.0, "vibrational_free_energy_meV_per_atom": {"50 K": 32, "100 K": 28, "200 K": 9, "298 K": -21, "600 K": -154, "1000 K": -390}, "vibrational_entropy_J_per_K_mol_atoms": {"50 K": 4.1, "100 K": 11.6, "200 K": 24.5, "298 K": 33.4, "600 K": 50.2, "1000 K": 62.8}, "isochoric_heat_capacity_J_per_K_mol_atoms": {"50 K": 7.1, "100 K": 15.0, "200 K": 21.4, "298 K": 23.2, "600 K": 24.5, "1000 K": 24.8}, "isochoric_specific_heat_at_298_K_J_per_g_K": 0.324, "mean_on_site_force_constant_N_per_m": {"Ag": 59, "Cr": 162, "Sn": 150, "Se": 134, "S": 122}, "rms_displacement_along_one_axis_at_298_K_Å": {"Ag": 0.129, "Cr": 0.086, "Sn": 0.097, "Se": 0.093, "S": 0.093}, "rms_displacement_along_one_axis_at_0_K_Å": {"Ag": 0.048, "Cr": 0.043, "Sn": 0.038, "Se": 0.041, "S": 0.05}, "rms_displacement_by_axis_at_298_K_Å": {"Ag": {"a": 0.14, "b": 0.118, "c": 0.129}, "Cr": {"a": 0.085, "b": 0.087, "c": 0.086}, "Sn": {"a": 0.106, "b": 0.091, "c": 0.093}, "Se": {"a": 0.093, "b": 0.094, "c": 0.092}, "S": {"a": 0.093, "b": 0.093, "c": 0.092}}}, "ground_state": {"method": "r²SCAN", "program": "dft", "energy_above_hull_meV_per_atom": 12, "magnetic_order": "antiferromagnetic"}, "notes_on_the_results": {"notes": ["No Born charges could be had, so the LO–TO splitting is left out near Γ, and the top of each band of modes may be too low. So may the highest frequency, and any gap between the bands may be too wide or not be real.", "The zone's boundary is listed only where a wave doubles the cell. The softest mode there has 34% of its kinetic energy on Ag, 26% on Se and 25% on Sn, and moves the atoms mostly along a. Sn moves furthest.", "The forces are those of its calculated antiferromagnetic order at 0 K.", "The remaining notes are on the crystal's structure and ground state.", "Without a U, the gap in r²SCAN of a compound with moments on an open d shell can be several times too narrow."]}, "run_times": {"this_property": ["r²SCAN single point, 115 runs (spin-polarised): from 70 s (28 atoms, 108 k-points) to 3.7 min (56 atoms, 54 k-points) on 16 vCPUs (AMD EPYC), summing to 4.7 h.", "PBEsol+U single point, 6 runs (28 atoms, 3×3×3 k-mesh, spin-polarised): 31 to 67 s each on 4 vCPUs (AMD EPYC), summing to 5.0 min.", "PBEsol+U single point, 2 runs (28 atoms, spin-polarised): 22 s (72 k-points) and 25 s (64 k-points) on 16 vCPUs (AMD EPYC).", "PBEsol+U search for the lowest filling of the orbitals (28 atoms, 4 k-points, spin-polarised, light settings): 19 s on 4 vCPUs (AMD EPYC).", "PBEsol+U relaxation (28 atoms, 36 k-points, spin-polarised, 6 steps): 40 s on 16 vCPUs (AMD EPYC).", "PBEsol+U single point with band energies, 2 runs (28 atoms, 72 k-points, spin-polarised): 27 s (bands at 4 k-points) and 87 s (bands at 72 k-points) on 16 vCPUs (AMD EPYC).", "phonopy, phonon spectrum and thermal properties from given force constants (14 atoms): 2 s on 4 vCPUs (AMD EPYC).", "phonopy, phonon density of states from given force constants (14 atoms): 2 s on 4 vCPUs (AMD EPYC).", "phonopy, phonon dispersion from given force constants (14 atoms): 1 s on 4 vCPUs (AMD EPYC).", "Together these used 76 vCPU-hours."]}}